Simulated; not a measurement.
{"material": "HfB₂ on AlGaN₂(0001)", "family": "contacts to nitride semiconductors", "design": {"semiconductor": "AlGaN2", "face": "(0001)", "contact": "HfB2"}, "name": "HfB₂ on AlGaN₂(0001)", "semiconductor": "AlGaN2", "semiconductor_face": "(0001)", "contact": "HfB2", "contact_structure": "AlB₂ type", "contact_space_group": "P6/mmm", "spin": "none, so any magnetic order is left out", "terminating_element": null, "segregated_element": null, "method": "Periodic cells of alternating semiconductor and contact, each with two interfaces and its own orientation of the contact, which takes the strain. The learned potential PET-MAD chose each cell's endings and arrangement. Our DFT code then relaxed all but the semiconductor's middle in r²SCAN (PAW, 480 eV). A barrier joins r²SCAN's Fermi level to the bulk's HSE06 band edges through the electrostatic potential in that middle, with spin–orbit coupling in the valence edge. It is the named face's, and the interface energy is the mean of that face's and the opposite one's. The interface energy is against the bulk semiconductor and the strained contact, whose strain energy is the learned potential's, at the chemical potentials given, which are in the middle of any range that is left free, and against the pure element for any added atoms. That with no reservoir has each cell at the potentials that favour it least, of those that the two crystals allow with the difference between the two mixed elements held as given. A relaxation has settled once its forces are under 0.12 eV/Å and the next step promises under 0.03 eV, or once they are under 0.35 eV/Å and two steps have gained under 0.03 eV.", "check_against_measurements": {"summary": "This method failed its comparison with measurements on such contacts. Against published electron barriers of 13 contacts on GaN and AlN, it was 1.16 eV off (root mean square), though studies of n-type and p-type layers differ by more than that among themselves. Within one study, the difference between two contacts was 1.00 eV off, which is worse than the 0.42 eV of predicting none. AlGaN₂, BN, most compounds and interface energies are unchecked. That comparison came before the search was made to favour stoichiometric faces, and a rerun of most of its cases was still worse than predicting none. The calculated gaps of GaN and AlN are 3.15 and 5.61 eV, against a measured 3.43 (Liu et al., MRS Proceedings) and 6.02 (Physical Review B 82, 075208, 2010). So these values are this method's, and aren't known to be a real contact's.", "properties": {}}, "notes": ["with one cell, the barrier is that of the arrangement found, and another search could give a different one", "across this face the ordered alloy is a stack of pure planes, and each face is tried with only three of its four endings, so which parent compound's layer the contact meets, and a surplus of up to a plane, needn't be a preference", "on this polar face the barrier is rough, as the potential's slope in the semiconductor's middle is followed in a straight line to the face", "every interface is clean and at 0 K; the search lets the outer 3 to 4 Å of each crystal mix, which for a reactive metal can take up most or all of the contact, as that may be only 11 Å thick", "the search is short and can miss the lowest arrangement, and the barriers have no image lowering or band bending", "the k-mesh is shifted to leave out the zone's centre, so states at a band's very edge aren't sampled; a negative barrier means that the Fermi level lies in the band, and its size is rough", "VASP supplied the band edges' small steps from the k-mesh to the true extrema, and the spin–orbit shift", "the two mixed elements' chemical potentials differ as the energies of formation of AlN and GaN do, or as nearly as the contact allows", "in choosing the cells, any more or less N than a stoichiometric face has was priced at whichever end of the semiconductor's range of chemical potentials favours it least", "AlGaN₂ is an ordered crystal, which stands for the alloy with equal parts", "the search could add or remove outer atoms, so the element that meets the contact needn't be the one that usually ends this face"], "caution": "Some of these results are doubtful; see the notes after them.", "electron_barrier_eV": 1.98, "hole_barrier_eV": 2.21, "hse06_band_gap_eV": 4.18, "interface_energy_J_per_m2": 0.09, "interface_energy_with_no_reservoir_J_per_m2": 2.39, "values_are": "means over the cells", "cells_without_a_result": 0, "barrier_standard_error_eV": 0.27, "barrier_standard_error_is": "from the 0.27 eV by which such a contact's cells usually scatter", "chemical_potentials_against_the_elements_eV": {"Al": -2.6, "Ga": -0.65, "N": -0.65, "Hf": -1.6, "B": -0.8}, "cells": [{"contact_face": "(0001)", "contact_strains_percent": [0.3, 0.3], "area_angstrom2": 25.7, "formula": "Al12B24Ga11Hf15N27", "electron_barrier_eV": 1.98, "hole_barrier_eV": 2.21, "interface_energy_J_per_m2": 0.09, "rough_electron_barrier_at_the_opposite_face_eV": 3.54, "k_mesh": [6, 6, 1], "largest_force_eV_per_angstrom": 0.069, "relaxation_settled": true, "thickest_mixed_layer_angstrom": 0.0, "contact_atoms": 39, "contact_atoms_over_3.6_angstrom_from_the_semiconductors": 22, "structure_from_the_learned_potential": {"lattice_angstrom": [[0.0, 5.448, 0.0], [-4.718, -2.724, 0.0], [0.003, -1.806, 37.039]], "species": ["B", "B", "B", "B", "B", "B", "Hf", "Hf", "Hf", "N", "N", "N", "Ga", "Ga", "N", "N", "N", "Al", "Al", "Al", "N", "N", "N", "Ga", "Ga", "Ga", "N", "N", "N", "Al", "Al", "Al", "N", "N", "N", "Ga", "Ga", "Ga", "N", "N", "N", "Al", "Al", "Al", "N", "N", "N", "Ga", "Ga", "Ga", "N", "N", "N", "Al", "Al", "Al", "N", "N", "N", "Hf", "Hf", "Hf", "B", "B", "B", "B", "B", "B", "Hf", "Hf", "Hf", "B", "B", "B", "B", "B", "B", "Hf", "Hf", "Hf", "B", "B", "B", "B", "B", "B", "Hf", "Hf", "Hf"], "cartesian_positions_angstrom": [[-0.008, -0.004, -13.872], [-1.568, 2.72, -13.872], [-3.147, -0.015, -13.872], [-3.146, 1.809, -13.836], [-0.001, 1.809, -13.806], [-1.574, 4.533, -13.805], [-4.675, 0.927, -12.126], [-3.146, 3.577, -12.126], [-1.617, 0.927, -12.125], [-0.122, 0.066, -10.797], [-1.452, 2.789, -10.795], [-3.145, -0.145, -10.795], [0.0, 1.811, -9.771], [-1.572, 4.534, -9.77], [-1.572, -0.909, -7.91], [-0.0, 1.814, -7.91], [-3.146, 1.815, -7.803], [-1.627, 2.691, -7.315], [-4.664, 2.691, -7.314], [-3.145, 0.062, -7.316], [-3.146, -0.021, -5.421], [-0.019, 0.011, -5.421], [-1.556, 2.734, -5.42], [-4.719, -0.908, -4.754], [-1.574, 4.54, -4.754], [-3.146, 1.816, -4.791], [-4.718, -0.908, -2.798], [-1.573, 4.54, -2.798], [-3.145, 1.816, -2.798], [-3.145, 0.0, -2.226], [0.0, 0.0, -2.226], [-1.573, 2.724, -2.226], [-3.145, 0.0, -0.334], [0.0, 0.0, -0.334], [-1.573, 2.724, -0.334], [-4.718, -0.908, 0.334], [-1.573, 4.54, 0.334], [-3.145, 1.816, 0.334], [-4.718, -0.908, 2.3], [-1.573, 4.54, 2.3], [-3.145, 1.816, 2.3], [-3.145, 0.0, 2.872], [0.0, 0.0, 2.872], [-1.573, 2.724, 2.872], [-3.146, 0.001, 4.773], [-0.001, 0.001, 4.773], [-1.574, 2.725, 4.773], [-4.719, -0.907, 5.425], [-1.574, 4.541, 5.425], [-3.146, 1.817, 5.425], [-3.146, 1.815, 7.399], [-1.573, -0.908, 7.399], [-0.001, 1.815, 7.4], [-1.574, 2.724, 7.955], [-0.0, -0.0, 7.955], [-3.146, -0.0, 7.955], [-1.574, 2.724, 9.847], [-0.001, -0.0, 9.847], [-3.147, -0.0, 9.847], [-1.576, -0.907, 10.928], [-0.003, 1.817, 10.928], [-3.148, 1.817, 10.928], [-0.003, 3.631, 12.749], [-1.576, 0.907, 12.749], [-3.149, -1.817, 12.749], [-3.148, -0.0, 12.803], [-0.003, -0.0, 12.803], [-1.575, 2.724, 12.803], [-3.148, 1.817, 14.528], [-0.003, 1.817, 14.528], [-1.576, -0.907, 14.528], [-3.147, 0.001, 16.258], [-0.002, 0.001, 16.258], [-1.574, 2.725, 16.258], [-1.575, 0.908, 16.252], [-3.148, -1.816, 16.252], [-0.002, 3.632, 16.252], [-3.147, 1.818, 17.988], [-0.002, 1.818, 17.988], [-1.574, -0.906, 17.988], [-3.146, 0.002, 19.722], [-0.0, 0.002, 19.721], [-1.573, 2.726, 19.721], [-1.574, 0.909, 19.719], [-3.146, -1.815, 19.719], [-0.0, 3.633, 19.719], [-3.146, 1.821, 21.452], [-0.002, 1.818, 21.452], [-1.571, -0.906, 21.452]]}, "structure_relaxed_in_r2scan": {"lattice_angstrom": [[0.0, 5.448, 0.0], [-4.718, -2.724, 0.0], [-0.012, -1.806, 37.077]], "species": ["B", "B", "B", "B", "B", "B", "Hf", "Hf", "Hf", "N", "N", "N", "Ga", "Ga", "N", "N", "N", "Al", "Al", "Al", "N", "N", "N", "Ga", "Ga", "Ga", "N", "N", "N", "Al", "Al", "Al", "N", "N", "N", "Ga", "Ga", "Ga", "N", "N", "N", "Al", "Al", "Al", "N", "N", "N", "Ga", "Ga", "Ga", "N", "N", "N", "Al", "Al", "Al", "N", "N", "N", "Hf", "Hf", "Hf", "B", "B", "B", "B", "B", "B", "Hf", "Hf", "Hf", "B", "B", "B", "B", "B", "B", "Hf", "Hf", "Hf", "B", "B", "B", "B", "B", "B", "Hf", "Hf", "Hf"], "cartesian_positions_angstrom": [[0.004, -0.004, -13.895], [-1.562, 2.72, -13.897], [-3.139, -0.01, -13.897], [-3.14, 1.811, -13.83], [0.005, 1.811, -13.813], [-1.568, 4.535, -13.813], [-4.675, 0.922, -12.13], [-3.137, 3.585, -12.13], [-1.601, 0.922, -12.134], [-0.127, 0.072, -10.782], [-1.451, 2.799, -10.784], [-3.151, -0.146, -10.785], [-0.003, 1.816, -9.775], [-1.575, 4.54, -9.775], [-1.575, -0.906, -7.904], [-0.002, 1.818, -7.904], [-3.147, 1.818, -7.799], [-1.628, 2.694, -7.316], [-4.666, 2.694, -7.316], [-3.147, 0.064, -7.317], [-3.146, -0.018, -5.416], [-0.017, 0.009, -5.415], [-1.556, 2.734, -5.415], [-4.718, -0.908, -4.756], [-1.574, 4.541, -4.756], [-3.145, 1.817, -4.791], [-4.718, -0.908, -2.798], [-1.573, 4.54, -2.798], [-3.145, 1.816, -2.798], [-3.145, 0.0, -2.226], [0.0, 0.0, -2.226], [-1.573, 2.724, -2.226], [-3.145, 0.0, -0.334], [0.0, 0.0, -0.334], [-1.573, 2.724, -0.334], [-4.718, -0.908, 0.334], [-1.573, 4.54, 0.334], [-3.145, 1.816, 0.334], [-4.718, -0.908, 2.3], [-1.573, 4.54, 2.3], [-3.145, 1.816, 2.3], [-3.145, 0.0, 2.872], [0.0, 0.0, 2.872], [-1.573, 2.724, 2.872], [-3.145, -0.0, 4.771], [0.0, -0.0, 4.771], [-1.572, 2.724, 4.771], [-4.718, -0.908, 5.425], [-1.572, 4.54, 5.425], [-3.145, 1.816, 5.425], [-3.145, 1.816, 7.392], [-1.572, -0.907, 7.392], [0.0, 1.816, 7.392], [-1.572, 2.724, 7.958], [0.001, 0.0, 7.958], [-3.145, 0.0, 7.959], [-1.573, 2.725, 9.845], [-0.0, 0.001, 9.845], [-3.145, 0.001, 9.846], [-1.571, -0.908, 10.926], [0.002, 1.816, 10.925], [-3.144, 1.816, 10.925], [0.0, 3.633, 12.736], [-1.573, 0.909, 12.736], [-3.146, -1.815, 12.736], [-3.146, 0.001, 12.807], [-0.001, 0.001, 12.806], [-1.573, 2.725, 12.806], [-3.147, 1.818, 14.524], [-0.001, 1.818, 14.524], [-1.574, -0.906, 14.524], [-3.148, 0.002, 16.268], [-0.002, 0.002, 16.269], [-1.575, 2.726, 16.269], [-1.573, 0.91, 16.248], [-3.146, -1.814, 16.248], [-0.0, 3.634, 16.248], [-3.147, 1.818, 17.988], [-0.001, 1.818, 17.988], [-1.574, -0.906, 17.987], [-3.148, 0.003, 19.739], [-0.003, 0.003, 19.743], [-1.576, 2.727, 19.743], [-1.574, 0.911, 19.716], [-3.148, -1.814, 19.716], [-0.003, 3.635, 19.716], [-3.149, 1.818, 21.472], [-0.003, 1.82, 21.472], [-1.576, -0.905, 21.473]]}}], "notes_on_the_results": {"notes": ["in cell 1 the two interfaces together hold much more N than the semiconductor's formula gives, as the search could add and remove atoms; a real contact with less N to draw on could have another barrier", "the search could add or remove atoms at the chemical potentials given, as if from a reservoir, and the interface energy includes what that gained; had the two crystals been their only source, with pure elements left over or the alloy's proportions shifted, the same cells would give 2.39 J/m², or less if those elements reacted in turn"]}, "run_times": ["structure search with the learned potential PET-MAD, 2 runs (89 to 208 atoms): 340 to 1,213 s each on 16 vCPUs (AMD EPYC, Intel Xeon).", "r²SCAN relaxation in our DFT code (89 atoms): 240 s on 16 vCPUs (Intel Xeon).", "r²SCAN single point in our DFT code (89 atoms): 504 s on 16 vCPUs (Intel Xeon)."]}